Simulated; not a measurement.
{"subject": "A step of wet etching: the Si–O bond of Si(OSiH₃)(OH)₂–OSiH₃, attacked in water by water, with 1 further water molecule", "context": "The cluster is a free molecule that stands for one site of SiO₂, with no lattice to hold it. The etchant is met in rinses and every aqueous bath. Clusters and etchants are crossed systematically, so this needn't be a workable etch, and one step's rate isn't a film's etch rate.", "cluster_smiles": "O[Si:1](O)(O[SiH3])[O:2][SiH3]", "etchant_smiles": "[OH2:3]", "numbered_atoms": "1 is the centre, 2 leaves it, and 3 or an atom like it attacks. Protons on N, O, S and halogens are free to move, so the names are of the starting forms.", "total_charge": 0, "method": {"search": "A learned potential (OrbMol-v2), with a correction for the solvent that we fitted to DFT, searched at random for the complexes, intermediates and saddles, with protons passing directly or by way of the other molecules. It kept only paths on which the named etchant breaks the named bond, though a water may bind the centre too, and which leave the cluster's other bonds whole. So an attack by another of the molecules, on another bond or on a capping group may be faster. Most of that search ran on a quicker network that we taught to copy the potential, which then refined the lowest. All structures are closed shells, so no path by way of radicals, or of the solid's own electrons and holes, was searched.", "structures_and_vibrations": "B3LYP-D4 in PySCF, in a C-PCM continuum of water with SMD's radii (but at least 2 Å for metals), then converged the lowest candidates, followed each saddle downhill to both its ends by relaxations in short steps, and gave the vibrations, by differences of its forces. Its basis is def2-SVP on H to F, and def2-TZVP on heavier atoms without the main groups' f functions, with diffuse functions on N, chalcogens and halogens. Every structure, vibration and energy here is from DFT or beyond. ", "energies": "Final energies are single points by PySCF, in the def2-TZVPD basis with density fitting, in SMD's continuum of water at 25 °C, with SMD18's radii for Br and I and at least 2 Å for each metal. Elements past Kr have def2's scalar-relativistic core potentials, and there is no other relativity, no spin–orbit coupling and no counterpoise correction. The second continuum is C-PCM, with 1.2 times the van der Waals radii (1.32 Å for H, and at least 2.4 Å for metals) and no surface tensions. The values in a vacuum are on the same structures. There most ions with two or more negative charges don't bind their last electrons, which only the basis holds in. CCSD(T) is a composite estimate of its basis limit in a vacuum, with ωB97M-V's solvation energy added: Hartree–Fock in quadruple zeta, MP2's correlation extrapolated from triple and quadruple zeta (both by PySCF), and Psi4's DLPNO-CCSD(T) less its local MP2 in triple zeta, with its normal cut-offs, but for a tight one on pairs and looser ones on triples. The bases are jun-cc-pV(n+d)Z for H, B to F and Al to Cl, cc-pwCVnZ for the d block, and aug-cc-pwCVnZ less its highest diffuse shell for the heavier p block, with core potentials from Cu on. The d block's outer cores and the heavier p block's d shells are correlated, and other cores are frozen. On 14 small reactions of ours, the local approximation was 0.014 eV (0.6% of their mean size) from canonical CCSD(T) on average, and at most 0.04 eV (3%), and bound every complex a little too weakly.", "charges_and_bond_orders": "Charges, Wiberg's bond orders (both in intrinsic atomic orbitals) and frontier levels are ωB97M-V's in SMD. Atoms are numbered by their lines in that point's own structure, and angles are in degrees.", "free_energies": "A free energy adds to each method's energy the zero-point and thermal terms of a rigid rotor and harmonic oscillator, with Grimme's free-rotor entropy for soft modes, at 1 mol/L. Each state is the lowest arrangement that was found for it, with no symmetry number or entropy of conformers, so values are for one bond. Changes of conformer and of hydrogen bonds, the moves of protons away from an intermediate's centre or within the reactants' and products' complexes, and a metal's uptake of water are all taken to be fast.", "barriers_and_rates": "The barrier is the largest rise in free energy along the path, from the separate reactants, their complex, or any intermediate that is reached before that rise's top. B3LYP-D4, with estimated thermal terms, judges which minima off the path are so reached. But where such a minimum seemed deep enough to raise the barrier, and its way in lay within about 30 kJ/mol of that top, ωB97M-V at 25 °C settles it for all methods. Every method's barrier is along the path that is lowest by ωB97M-V, which needn't be its own lowest. Rates are Eyring's, with no tunnelling or recrossing. The continuum is that of pure water at 25 °C at every temperature, which is a rough stand-in for a hot or concentrated bath, and its own entropy is counted in the energy. Bringing molecules together costs a gas's entropy here, so a barrier from the separate reactants probably grows too fast with temperature, by roughly 15 kJ/mol in 100 K, and these rates give no reliable activation energy."}, "known_errors": "These calculations missed their check against measurements, in every method. On 31 measured rates of molecules in water, ωB97M-V's barriers are 13 kJ/mol (17%) off on average, which is over a hundredfold in rate. It orders 49 of 53 clearly different pairs of molecules' rates rightly, but its differences are about as far off as the measured ones are large. Against 19 etch rates of Si, Ge and their compounds, each taken as one site's barrier, it's 27 kJ/mol (30%) off, and orders only 16 of 21 clear pairs rightly, so it doesn't predict selectivities. Its 22 activation energies are 30 kJ/mol (51%) too low on average. No molecule tested an oxidation, fluoride's attack on Si, or any bond of Si or Ge but Si–O, and nothing tested HfO₂, ZrO₂, a low-k film or any III–V compound but AlN. For Si–O bonds, ωB97M-V's barriers are 13 kJ/mol (19%) too high on average for four methylsiloxanes with H₃O⁺ and OH⁻, but 30 (30%) too low against six etch rates of silica. In our own tests, three new searches in place of the one, with an earlier and less thorough way of following them up, moved 102 barriers by 4 kJ/mol (6%) on average, 13 of them by over 10, and by at most 26. Converging and vibrating the structures again in a triple-zeta basis on every atom moved 21 smaller cases' barriers by 1.2 kJ/mol (1.4%) on average, and by at most 4. The forces leave out the grid's response. Adding it, on a finer grid, moved 34 structures' free energies by 0.3 kJ/mol on average (0.4% of a typical barrier), and by at most 3.", "separate_reactants": {"about": "The zero of every level is the cluster alone at 1 mol/L, and the etchant together with its waters at 27.7 mol/L, which is pure water's 55.3 shared among such clusters, each in the continuum.", "cluster": {"centre": "Si2", "centre's_charge": 1.96, "centre's_neighbours": [{"atoms": "Si2–O6", "group": "O(Si), which leaves", "length_ang": 1.619, "bond_order": 0.73, "charge": -1.02, "hydrogen_bonds_accepted": 0}, {"atoms": "Si2–O1", "group": "OH", "length_ang": 1.633, "bond_order": 0.76, "charge": -0.91, "hydrogen_bonds_accepted": 0, "angle_from_the_leaving_atom": 105}, {"atoms": "Si2–O3", "group": "OH", "length_ang": 1.636, "bond_order": 0.75, "charge": -0.91, "hydrogen_bonds_accepted": 0, "angle_from_the_leaving_atom": 112}, {"atoms": "Si2–O4", "group": "O(Si)", "length_ang": 1.619, "bond_order": 0.72, "charge": -1.02, "hydrogen_bonds_accepted": 0, "angle_from_the_leaving_atom": 111}], "highest_filled_eV": -11.099, "lowest_empty_eV": 0.637, "imaginary_modes_counted_as_real_per_cm": ["16i"]}, "etchant_with_its_waters": {"molecules": "2 H₂O", "highest_filled_eV": -11.431}}, "mechanism": "associative: the centre takes a new group, and the bond breaks afterwards", "lowest_path_found": [{"point": "the reactants' complex", "molecules": "Si₃H₈O₄ + 2 H₂O", "free_energy_at_25_C_kJ_per_mol": {"ωB97M-V": 13.3, "PBE0-D3(BJ)": 9.2, "r²SCAN-D4": 8.2, "LC-ωPBE-D3(BJ)": 15.5, "CCSD(T)": 15.5, "ωB97M-V in C-PCM": 13.5}, "energy_without_thermal_terms_by_ωB97M-V_kJ_per_mol": -36.4, "centre": "Si2", "centre's_charge": 1.94, "centre's_neighbours": [{"atoms": "Si2–O6", "group": "O(Si), which leaves", "length_ang": 1.619, "bond_order": 0.73, "charge": -1.02, "hydrogen_bonds_accepted": 0}, {"atoms": "Si2–O1", "group": "OH", "length_ang": 1.628, "bond_order": 0.77, "charge": -0.94, "hydrogen_bonds_accepted": 0, "angle_from_the_leaving_atom": 107}, {"atoms": "Si2–O3", "group": "OH", "length_ang": 1.634, "bond_order": 0.76, "charge": -0.93, "hydrogen_bonds_accepted": 0, "angle_from_the_leaving_atom": 107}, {"atoms": "Si2–O4", "group": "O(Si)", "length_ang": 1.634, "bond_order": 0.7, "charge": -1.02, "hydrogen_bonds_accepted": 0, "angle_from_the_leaving_atom": 110}]}, {"point": "saddle 1", "what": "Between the two ends of its descents, Si2–O9 forms, H18 moves from O8 to O6 and H20 moves from O9 to O8.", "unstable_mode_per_cm": "587i", "that_mode_mostly_changes": ["O6–H18", "O8–H18"], "free_energy_at_25_C_kJ_per_mol": {"ωB97M-V": 112.3, "PBE0-D3(BJ)": 108.9, "r²SCAN-D4": 100.4, "LC-ωPBE-D3(BJ)": 111.4, "CCSD(T)": 123.1, "ωB97M-V in C-PCM": 113.0}, "energy_without_thermal_terms_by_ωB97M-V_kJ_per_mol": 54.9, "centre": "Si2", "centre's_charge": 1.87, "centre's_neighbours": [{"atoms": "Si2–O6", "group": "OH(Si), which leaves", "length_ang": 1.764, "bond_order": 0.52, "charge": -0.9, "hydrogen_bonds_accepted": 0}, {"atoms": "Si2–O1", "group": "OH", "length_ang": 1.678, "bond_order": 0.71, "charge": -0.92, "hydrogen_bonds_accepted": 0, "angle_from_the_leaving_atom": 120}, {"atoms": "Si2–O3", "group": "OH", "length_ang": 1.678, "bond_order": 0.7, "charge": -0.91, "hydrogen_bonds_accepted": 0, "angle_from_the_leaving_atom": 118}, {"atoms": "Si2–O4", "group": "O(Si)", "length_ang": 1.75, "bond_order": 0.54, "charge": -1.03, "hydrogen_bonds_accepted": 0, "angle_from_the_leaving_atom": 86}, {"atoms": "Si2–O9", "group": "OH", "length_ang": 1.766, "bond_order": 0.57, "charge": -0.91, "hydrogen_bonds_accepted": 1, "angle_from_the_leaving_atom": 87}], "other_changing_bonds": [{"atoms": "O6–H18", "length_ang": 1.203, "bond_order": 0.41}, {"atoms": "O8–H18", "length_ang": 1.215, "bond_order": 0.41}]}, {"point": "intermediate 1", "what": "an adduct", "molecules": "Si₃H₁₀O₅ + H₂O", "free_energy_at_25_C_kJ_per_mol": {"ωB97M-V": 76.2, "PBE0-D3(BJ)": 80.4, "r²SCAN-D4": 75.0, "LC-ωPBE-D3(BJ)": 79.6, "CCSD(T)": 83.6, "ωB97M-V in C-PCM": 77.9}, "energy_without_thermal_terms_by_ωB97M-V_kJ_per_mol": 23.3, "centre": "Si2", "centre's_charge": 1.89, "centre's_neighbours": [{"atoms": "Si2–O6", "group": "OH(Si), which leaves", "length_ang": 2.027, "bond_order": 0.3, "charge": -0.84, "hydrogen_bonds_accepted": 0}, {"atoms": "Si2–O1", "group": "OH", "length_ang": 1.667, "bond_order": 0.72, "charge": -0.92, "hydrogen_bonds_accepted": 0, "angle_from_the_leaving_atom": 83}, {"atoms": "Si2–O3", "group": "OH", "length_ang": 1.71, "bond_order": 0.65, "charge": -0.94, "hydrogen_bonds_accepted": 0, "angle_from_the_leaving_atom": 176}, {"atoms": "Si2–O4", "group": "O(Si)", "length_ang": 1.655, "bond_order": 0.65, "charge": -1.01, "hydrogen_bonds_accepted": 0, "angle_from_the_leaving_atom": 81}, {"atoms": "Si2–O8", "group": "OH", "length_ang": 1.666, "bond_order": 0.72, "charge": -0.92, "hydrogen_bonds_accepted": 0, "angle_from_the_leaving_atom": 83}]}, {"point": "saddle 2", "what": "Between the two ends of its descents, Si2–O6 breaks.", "unstable_mode_per_cm": "105i", "that_mode_mostly_changes": ["Si2–O6"], "free_energy_at_25_C_kJ_per_mol": {"ωB97M-V": 76.5, "PBE0-D3(BJ)": 81.4, "r²SCAN-D4": 75.9, "LC-ωPBE-D3(BJ)": 81.3, "CCSD(T)": 84.2, "ωB97M-V in C-PCM": 77.4}, "energy_without_thermal_terms_by_ωB97M-V_kJ_per_mol": 24.5, "centre": "Si2", "centre's_charge": 1.9, "centre's_neighbours": [{"atoms": "Si2–O6", "group": "OH(Si), which leaves", "length_ang": 2.216, "bond_order": 0.22, "charge": -0.86, "hydrogen_bonds_accepted": 0}, {"atoms": "Si2–O1", "group": "OH", "length_ang": 1.656, "bond_order": 0.73, "charge": -0.91, "hydrogen_bonds_accepted": 0, "angle_from_the_leaving_atom": 80}, {"atoms": "Si2–O3", "group": "OH", "length_ang": 1.689, "bond_order": 0.67, "charge": -0.93, "hydrogen_bonds_accepted": 0, "angle_from_the_leaving_atom": 176}, {"atoms": "Si2–O4", "group": "O(Si)", "length_ang": 1.642, "bond_order": 0.67, "charge": -1.01, "hydrogen_bonds_accepted": 0, "angle_from_the_leaving_atom": 79}, {"atoms": "Si2–O8", "group": "OH", "length_ang": 1.656, "bond_order": 0.73, "charge": -0.91, "hydrogen_bonds_accepted": 0, "angle_from_the_leaving_atom": 80}], "other_imaginary_modes_counted_as_real_per_cm": ["28i"]}, {"point": "the products' complex", "molecules": "Si₂H₆O₄ + SiH₄O + H₂O", "free_energy_at_25_C_kJ_per_mol": {"ωB97M-V": 27.6, "PBE0-D3(BJ)": 23.8, "r²SCAN-D4": 22.3, "LC-ωPBE-D3(BJ)": 29.7, "CCSD(T)": 32.3, "ωB97M-V in C-PCM": 29.4}, "energy_without_thermal_terms_by_ωB97M-V_kJ_per_mol": -22.6, "centre": "Si2", "centre's_charge": 1.94, "centre's_neighbours": [{"atoms": "Si2–O6", "group": "OH(Si), which leaves", "length_ang": 3.469, "bond_order": 0, "charge": -0.9, "hydrogen_bonds_accepted": 1}, {"atoms": "Si2–O1", "group": "OH", "length_ang": 1.634, "bond_order": 0.76, "charge": -0.93, "hydrogen_bonds_accepted": 0}, {"atoms": "Si2–O3", "group": "OH", "length_ang": 1.632, "bond_order": 0.76, "charge": -0.93, "hydrogen_bonds_accepted": 0}, {"atoms": "Si2–O4", "group": "O(Si)", "length_ang": 1.633, "bond_order": 0.7, "charge": -1.02, "hydrogen_bonds_accepted": 0}, {"atoms": "Si2–O9", "group": "OH", "length_ang": 1.632, "bond_order": 0.76, "charge": -0.91, "hydrogen_bonds_accepted": 0}], "imaginary_modes_counted_as_real_per_cm": ["6i"]}], "barrier": {"at_25_C_kJ_per_mol": {"ωB97M-V": 112.3, "PBE0-D3(BJ)": 108.9, "r²SCAN-D4": 100.4, "LC-ωPBE-D3(BJ)": 111.4, "CCSD(T)": 123.1, "ωB97M-V in C-PCM": 113.0}, "range_over_the_methods_kJ_per_mol": 22.7, "that_range_as_percent_of_ωB97M-V's_barrier": 20, "by_ωB97M-V_it_runs": "from the separate reactants to saddle 1", "its_parts_by_ωB97M-V_kJ_per_mol": {"energy_in_a_vacuum": 39.6, "the_continuum": 15.3, "zero_point_energy": 8.1, "thermal_enthalpy": -8.9, "minus_T_times_entropy": 58.2}, "the_same_rise_by_the_structures'_B3LYP-D4_kJ_per_mol": 121.8}, "rates": [{"celsius": 25, "barrier_by_ωB97M-V_kJ_per_mol": 112.3, "log10_of_the_rate_per_second_in_pure_water": {"ωB97M-V": -6.9, "PBE0-D3(BJ)": -6.3, "r²SCAN-D4": -4.8, "LC-ωPBE-D3(BJ)": -6.7, "CCSD(T)": -8.8, "ωB97M-V in C-PCM": -7.0}}, {"celsius": 80, "barrier_by_ωB97M-V_kJ_per_mol": 122.5, "log10_of_the_rate_per_second_in_pure_water": {"ωB97M-V": -5.2, "PBE0-D3(BJ)": -4.7, "r²SCAN-D4": -3.5, "LC-ωPBE-D3(BJ)": -5.1, "CCSD(T)": -6.8, "ωB97M-V in C-PCM": -5.3}}, {"celsius": 160, "barrier_by_ωB97M-V_kJ_per_mol": 137.1, "log10_of_the_rate_per_second_in_pure_water": {"ωB97M-V": -3.6, "PBE0-D3(BJ)": -3.2, "r²SCAN-D4": -2.1, "LC-ωPBE-D3(BJ)": -3.5, "CCSD(T)": -4.9, "ωB97M-V in C-PCM": -3.7}}], "net_reaction": {"about": "That bond's reaction with the neutral reagent, between separate molecules in the continuum with no explicit water, each at 1 mol/L but for water, which is pure. Against eight measured equilibria, ωB97M-V's net reactions are 28 kJ/mol (109%) too favourable for the four in which HF replaces a borate's OH, and 6 (47%) off on average for the rest.", "smiles": "O + O[Si](O)(O[SiH3])O[SiH3] >> O[SiH3] + O[Si](O)(O)O[SiH3]", "free_energy_at_25_C_kJ_per_mol": {"ωB97M-V": 6.2, "PBE0-D3(BJ)": 7.0, "r²SCAN-D4": 5.2, "LC-ωPBE-D3(BJ)": 8.9, "CCSD(T)": 8.4, "ωB97M-V in C-PCM": 6.6}, "energy_without_thermal_terms_by_ωB97M-V_kJ_per_mol": 19.2}, "other_saddles_or_held_points": {"about": "These are the structures' own B3LYP-D4 energies, with no thermal terms, above the reactants' complex. None is on the paths above.", "list": [{"between": ["the products' complex", "an adduct"], "is_a_saddle": true, "energy_kJ_per_mol": 99.2, "changing_bonds_ang": ["O–H 1.35", "O–H 1.61", "O–H 1.10"]}, {"between": ["the reactants' complex", "the products' complex"], "is_a_saddle": true, "energy_kJ_per_mol": 110.7, "changing_bonds_ang": ["O–H 1.62", "O–H 1.33", "O–H 1.11"]}, {"between": ["the reactants' complex", "a side reaction's product"], "is_a_saddle": true, "energy_kJ_per_mol": 117.3, "changing_bonds_ang": ["O–Si 2.61", "O–H 1.21", "O–H 1.21", "O–H 1.65"]}]}, "starts_in_the_search": 11497, "series": ["Si–OSiH₃, with OH or OSiH₃ on the centre, in which what changes is the number of OSiH₃ groups on the centre", "Si(OSiH₃)–OSiH₃, with OH or F on the centre, in which what changes is the number of F groups on the centre", "Si(OSiH₃)(OH)₂–OSiH₃ with each etchant"], "structures_ang": {"the separate cluster": ["O -2.441 0.734 0.450", "Si -0.810 0.674 0.385", "O -0.113 2.071 0.872", "O -0.294 0.429 -1.129", "Si 0.935 0.482 -2.228", "O -0.396 -0.566 1.340", "Si 0.429 -1.984 1.510", "H -2.897 1.464 0.005", "H -0.295 2.407 1.763", "H 0.892 1.777 -2.947", "H 2.237 0.339 -1.533", "H 0.745 -0.633 -3.183", "H 1.373 -1.848 2.644", "H 1.174 -2.278 0.263", "H -0.540 -3.069 1.789"], "the reactants' complex": ["O 0.098 -1.083 1.769", "Si 0.618 -0.646 0.290", "O -0.216 -1.363 -0.918", "O 0.523 0.978 0.141", "Si 0.085 2.238 -0.824", "O 2.160 -1.120 0.158", "Si 3.734 -0.716 -0.110", "O -2.546 -0.599 2.012", "O -2.843 -0.580 -0.764", "H -0.863 -0.909 1.958", "H -1.182 -1.161 -0.960", "H 0.267 3.487 -0.052", "H 0.934 2.270 -2.040", "H -1.338 2.097 -1.223", "H 4.533 -1.096 1.078", "H 3.848 0.744 -0.346", "H 4.222 -1.456 -1.297", "H -2.748 0.275 2.381", "H -2.784 -0.536 1.059", "H -3.552 -1.122 -1.146", "H -2.949 0.299 -1.165"], "saddle 1": ["O 2.180 0.558 0.679", "Si 0.810 0.323 -0.261", "O 0.887 -0.244 -1.838", "O 0.578 -1.305 0.338", "Si 0.773 -2.812 -0.261", "O -0.787 0.652 0.412", "Si -1.746 -0.490 1.220", "O -1.336 2.963 0.085", "O 0.858 2.015 -0.764", "H 2.451 -0.237 1.160", "H 0.999 0.461 -2.490", "H 2.154 -3.025 -0.769", "H 0.526 -3.774 0.844", "H -0.183 -3.115 -1.357", "H -1.121 -0.951 2.474", "H -2.951 0.310 1.554", "H -2.151 -1.601 0.339", "H -1.199 1.776 0.305", "H -2.027 3.098 -0.586", "H -0.449 2.983 -0.392", "H 1.735 2.415 -0.692"], "intermediate 1": ["O -0.203 0.740 1.840", "Si 0.589 -0.223 0.734", "O 2.136 -0.260 1.461", "O 1.122 0.459 -0.677", "Si 2.537 0.964 -1.347", "O -1.180 -0.116 -0.248", "Si -1.380 0.566 -1.770", "O 0.241 -1.852 0.758", "O -3.268 -0.956 1.068", "H 0.364 1.028 2.571", "H 2.192 -0.636 2.351", "H 2.211 1.481 -2.697", "H 3.151 2.049 -0.543", "H 3.497 -0.159 -1.473", "H -2.835 0.460 -2.040", "H -0.637 -0.198 -2.792", "H -0.987 1.989 -1.772", "H -1.990 -0.444 0.259", "H 0.944 -2.389 1.151", "H -3.227 -1.918 1.198", "H -3.276 -0.586 1.966"], "saddle 2": ["O -0.187 0.725 1.858", "Si 0.654 -0.259 0.824", "O 2.151 -0.382 1.597", "O 1.200 0.410 -0.573", "Si 2.624 0.847 -1.274", "O -1.236 -0.036 -0.312", "Si -1.319 0.656 -1.824", "O 0.162 -1.839 0.770", "O -3.422 -0.853 0.932", "H 0.335 1.018 2.620", "H 2.168 -0.769 2.484", "H 2.297 1.391 -2.612", "H 3.308 1.888 -0.471", "H 3.517 -0.328 -1.422", "H -2.751 0.648 -2.215", "H -0.546 -0.132 -2.809", "H -0.836 2.054 -1.796", "H -2.069 -0.342 0.150", "H 0.807 -2.457 1.147", "H -3.371 -1.804 1.119", "H -3.486 -0.435 1.807"], "the products' complex": ["O 1.288 1.948 -0.137", "Si 1.080 1.056 1.216", "O -0.344 1.326 1.965", "O 1.213 -0.519 0.804", "Si 0.696 -2.046 1.153", "O -0.588 0.872 -1.820", "Si -0.186 -0.486 -2.689", "O -2.362 0.624 0.224", "O 2.196 1.498 2.322", "H 0.693 1.686 -0.879", "H -1.154 1.117 1.443", "H -0.779 -2.120 1.030", "H 1.094 -2.410 2.535", "H 1.331 -2.972 0.190", "H 1.234 -0.333 -3.076", "H -1.027 -0.599 -3.907", "H -0.369 -1.704 -1.864", "H -2.631 -0.300 0.361", "H -3.190 1.131 0.197", "H 3.135 1.430 2.096", "H -1.331 0.802 -1.166"]}, "run_times": ["search by a learned potential (OrbMol-v2) plus a model of solvation, 3 runs (12 to 21 atoms): 74 to 1,412 s each on 16 vCPUs (AMD EPYC).", "convergence of saddles, with the descents to their ends, by B3LYP-D4 in C-PCM water, in PySCF, 6 runs (21 atoms): 291 to 912 s each on 8 vCPUs (AMD EPYC, Intel Xeon).", "relaxation of the lowest candidates by B3LYP-D4 in C-PCM water, in PySCF, 3 runs (21 atoms): 169 to 237 s each on 8 vCPUs (AMD EPYC, Intel Xeon).", "vibrations by B3LYP-D4 in C-PCM water, in PySCF, 6 runs (15 to 21 atoms): 145 to 535 s each on 16 vCPUs (AMD EPYC, Intel Xeon).", "def2-TZVPD single points in PySCF, in four functionals in SMD water, and in ωB97M-V also in C-PCM and a vacuum, 11 runs (3 to 21 atoms): 18 to 620 s each on 4 vCPUs (AMD EPYC, Intel Xeon).", "relaxation of the lowest candidates by B3LYP-D4 in C-PCM water, in PySCF, 5 runs (3 to 15 atoms): 16 to 315 s each on 4 vCPUs (AMD EPYC, Intel Xeon).", "search by a learned potential (OrbMol-v2) plus a model of solvation, 3 runs (3 to 6 atoms): 10 to 25 s each on 4 vCPUs (AMD EPYC).", "vibrations by B3LYP-D4 in C-PCM water, in PySCF, 4 runs (3 to 12 atoms): 7 to 177 s each on 4 vCPUs (AMD EPYC)."]}